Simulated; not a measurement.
{"formula": "Mg4Se3S", "space_group": "Pm-3m", "property": "relaxed structure and formation energy", "method": {"name": "r²SCAN", "program": "dft", "known_error": "On compounds other than oxides and halides in our tests, it missed measured formation enthalpies by 0.06 eV per atom and volumes by 1.6% on average. Its competing phases and elements may have used any of our builds. Put on one zero, their energies agreed within 0.13 meV per atom in nine of ten, but about one magnetic run in fifty ended in another state."}, "notes": ["A learned potential took the relaxation's first steps, and DFT finished it. No distortion of lower symmetry was looked for, except any that an order of spins or orbitals brings, so the crystal may be unstable against one.", "The hull is built from a list of measured and predicted phases of these elements, in the same method. Most of those were relaxed by a learned potential and then loosely by DFT, which in a few left the potential's cell as it was.", "A label such as Mg1 counts that element's sites, in the structure's order.", "The formation energy is relative to hcp Mg, trigonal Se and orthorhombic S₈.", "The gap in r²SCAN is typically 20 to 30% too narrow, by our tests."], "structure": {"cell": {"a": 5.41}, "sites": [["Mg", "1a", 0, 0, 0], ["Mg", "3c", 0, 0.5, 0.5], ["Se", "3d", 0.5, 0, 0], ["S", "1b", 0.5, 0.5, 0.5]], "relaxed_in": "r²SCAN", "before_relaxation": {"source": "a calculated one from the Alexandria database", "space_group": "Pm-3m", "cell": {"a": 5.443}, "sites": [["Mg", "1a", 0, 0, 0], ["Mg", "3c", 0, 0.5, 0.5], ["Se", "3d", 0.5, 0, 0], ["S", "1b", 0.5, 0.5, 0.5]]}}, "values": {"formation_energy_eV_per_atom": -1.5, "energy_above_hull_meV_per_atom": 24, "cohesive_energy_eV_per_atom": 3.67, "band_gap_eV": 2.6, "gap_is_direct": true, "least_direct_gap_eV": 2.6, "density_g_per_cm3": 3.84, "volume_Å3_per_atom": 19.79, "magnetic_order": "none", "dimensions_of_bonding": 3, "is_polar": false, "nearest_neighbours_Å": {"Mg–S": 2.7, "Mg–Se": 2.7}, "neighbours": {"Mg1": "6 Se at 2.70 Å [MgSe₆ octahedron]", "Mg2": "4 Se at 2.70 Å and 2 S at 2.70 Å [MgSe₄S₂ octahedron]", "Se": "6 Mg at 2.70 Å", "S": "6 Mg at 2.70 Å"}, "shortest_distances_of_other_pairs_Å": {"Mg–Mg": 3.83}, "lowest_mixture_of_other_formulas": [{"formula": "MgSe", "space_group": "P6_3mc", "share_of_atoms": 0.75, "formation_energy_eV_per_atom": -1.473, "structure_is_from": "the Materials Project"}, {"formula": "MgS", "space_group": "Fm-3m", "share_of_atoms": 0.25, "formation_energy_eV_per_atom": -1.677, "structure_is_from": "the Materials Project"}], "energy_above_that_mixture_meV_per_atom": 24}, "notes_on_the_results": {"notes": ["Through its 6 Se, Mg1 shares edges with 12 Mg, and corners with 6 Mg (Mg–Se–Mg 180°). Through its 4 Se and 2 S, Mg2 shares edges with 12 Mg, and corners with 6 Mg (Mg–S/Se–Mg 180°).", "Another structure of this formula, one from Alexandria in space group Pmn2_1, lies 16 meV per atom below the crystal. That structure has a formation energy of −1.516 eV per atom and 25.4 Å³ per atom, and is listed with 16 atoms in its primitive cell. On its own mesh of k-points, that structure's gap is 3.5 eV in r²SCAN.", "The MgSe in the mixture lies 11 meV per atom below a measured form, which is in space group Fm-3m (COD 9008673).", "No moments survive from a start with parallel spins.", "The band gap is direct, at Γ."]}, "run_times": {"relaxation_and_ground_state": ["The learned potential PET-MAD, first guess at the structure, which DFT may not use (8 atoms): 14 s on 4 vCPUs (AMD EPYC).", "r²SCAN single point, 2 runs (8 atoms): 5 s (54 k-points, spin-polarised) and 5 s (256 k-points) on 4 vCPUs (AMD EPYC).", "r²SCAN relaxation (8 atoms, 54 k-points, 4 steps): 7 s on 4 vCPUs (AMD EPYC).", "r²SCAN single point with band energies, 2 runs (8 atoms, 54 k-points): 4 s (bands at 2 k-points) and 7 s (bands at 36 k-points) on 4 vCPUs (AMD EPYC).", "Together these used 2.8 vCPU-minutes."]}}